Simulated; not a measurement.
{"formula": "Ca2Ni4GaGe3", "space_group": "P-4m2", "property": "orbital make-up of the electronic states", "method": {"name": "r²SCAN, with Löwdin's projections of the states", "program": "our DFT code", "known_error": "In our tests on 61 crystals, our DFT code and VASP agreed within 0.05 eV on a centre and 1 point on a share nine times in ten, but another choice of orbitals often changes a share by 10 to 60% of itself, and typically moves a centre by 0.1 eV, or by 0.3 for an early metal's d and 0.7 for a metal's p."}, "notes": ["Our DFT code projects the states on free atoms' orbitals, made orthogonal by Löwdin's method, and our own script averages over energy, so counts and shares are approximate.", "A shell's centre is the mean energy of the middle 80% of its filled states, over all its element's atoms, and its marks are the means around their 10% and 90% points. Its count includes its share of the bonds, so a formally empty shell has one too.", "Energies are from the Fermi level, and states are counted down to −12 eV, or −17 for Ga 4s, Ga 4p, Ge 4s and Ge 4p. A shell may have gaps between its marks, so its centre is a mean and needn't be a level. Weight in a distant band can pull a mark far out, and the centre too.", "Densities of states are of both spins, and are converged to about 5%, except beside narrow peaks and in dips. Those at the Fermi level are averaged over about 0.1 eV, so beside a steep edge they take in its tail.", "The rest of the states lies in shells that aren't named, such as most elements' outer s, or in no orbital, as between the atoms. Most metals' empty p shells aren't projected on, so their neighbours' counts and shares take in part of that weight.", "The empty d shell of Ca is projected on for the shares, and not for the counts.", "The d shell of Ca is wide enough to take in part of the neighbours' states, so its weight at the Fermi level can be too high."], "structure": {"cell": {"a": 4.074, "c": 9.716}, "sites": [["Ca", "2g", 0, 0.5, 0.2477], ["Ni", "1a", 0, 0, 0], ["Ni", "1b", 0.5, 0.5, 0], ["Ni", "2g", 0, 0.5, 0.6313], ["Ga", "1c", 0.5, 0.5, 0.5], ["Ge", "1d", 0, 0, 0.5], ["Ge", "2g", 0, 0.5, 0.8751]], "relaxed_in": "r²SCAN", "starting_structure": "a calculated one from the Alexandria database"}, "values": {"filled_shells": {"Ni 3d": {"electrons_per_atom": 8.9, "centre_eV": -2.0, "lower_mark_eV": -3.3, "upper_mark_eV": -0.9}, "Ga 4s": {"electrons_per_atom": 1.3, "centre_eV": -6.59, "lower_mark_eV": -9.9, "upper_mark_eV": -2.4}, "Ga 4p": {"electrons_per_atom": 2.5, "centre_eV": -3.33, "lower_mark_eV": -8.8, "upper_mark_eV": -0.4}, "Ge 4s": {"electrons_per_atom": 1.5, "centre_eV": -9.01, "lower_mark_eV": -10.5, "upper_mark_eV": -4.2}, "Ge 4p": {"electrons_per_atom": 3.3, "centre_eV": -3.26, "lower_mark_eV": -5.5, "upper_mark_eV": -0.7}}, "states_at_the_fermi_level_per_eV_per_atom": 0.58, "mean_states_per_eV_per_atom_in_ranges_from_the_fermi_level": {"−1.5 to 0 eV": 0.71, "−0.3 to 0 eV": 0.68, "0 to 0.3 eV": 0.53, "0 to 1.5 eV": 0.4}, "shares_at_the_fermi_level_percent": {"Ni 3d": 44, "Ge 4p": 24, "Ca 3d": 14, "Ga 4p": 8, "Ge 4s": 2, "Ga 4s": 1, "the rest": 7}, "states_at_the_fermi_level_per_eV_per_atom_of_its_element": {"Ca 3d": 0.4, "Ni 3d": 0.64, "Ga 4s": 0.045, "Ga 4p": 0.46, "Ge 4s": 0.041, "Ge 4p": 0.47}}, "ground_state": {"method": "r²SCAN", "program": "our DFT code", "energy_above_hull_meV_per_atom": 12, "magnetic_order": "none"}, "notes_on_the_results": {"notes": ["Within 1.5 eV of the Fermi level the density of states, per eV and atom and averaged over about 0.1 eV, is highest (1.74) at the lower end of that range. Within 1.5 eV of the Fermi level it is lowest (0.31) at +1.25 eV."]}, "run_times": {"this_property": ["Our DFT code, r²SCAN single point with density of states, 2 runs (10 atoms, 324 k-points, 1,792-point k-mesh for the density of states): 31 to 43 s each on 16 vCPUs (AMD EPYC).", "Of these, the runs added for the analysis of the shells (methods run: r²SCAN) used 8.3 vCPU-minutes.", "Of these, the runs added for the analysis of the Fermi level (methods run: r²SCAN) used 11 vCPU-minutes.", "A calculation may also rest on runs that weren't added for it."]}}